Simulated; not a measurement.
{"formula": "Y3MgPd2CuAl2", "space_group": "Amm2", "property": "electric field gradients and quadrupole couplings", "method": {"name": "r²SCAN", "program": "dft", "known_error": "In our tests on 74 crystals, 83 quadrupole couplings of various elements lay typically 10% from the measured ones, and within 25% four times in five, though small ones can be far off."}, "caution": "Some of these results are doubtful; see the notes after them.", "values": {"sites": null}, "structure": {"cell": {"a": 3.926, "b": 12.54, "c": 7.377}, "sites": [["Y", "2a", 0, 0, 0], ["Y", "4d", 0, 0.2105, 0.3891], ["Mg", "2b", 0.5, 0, 0.3575], ["Pd", "4e", 0.5, 0.1714, 0.091], ["Cu", "2a", 0, 0, 0.6082], ["Al", "4e", 0.5, 0.1166, 0.7135]], "relaxed_in": "r²SCAN", "starting_structure": "a calculated one from the Open Quantum Materials Database"}, "ground_state": {"method": "r²SCAN", "program": "dft", "energy_above_hull_meV_per_atom": 6, "magnetic_order": "none"}, "notes_on_the_results": {"notes": ["The gradients are for atoms at rest. Vzz is the tensor's principal value of largest size, in 10²¹ V/m², and η its asymmetry. C_Q is the size of eQVzz/h, for ⁶³Cu, which has spin 3/2 and Q = −220 mb (Stone, IAEA, INDC(NDS)-0833, 2021). A site's number counts its element's sites in the structure's order. None is given as a value, since a gradient at Cu didn't settle.", "The gradient at Cu didn't settle, since its Vzz of about +0.15 changes by 0.15 on a coarser mesh of k-points.", "Vzz at other sites: Y1 +1.81, Y2 −3.29, Mg −0.34 (with η = 0.98, so of unsure sign), Pd +12.4, Al −0.58.", "At another element's site that isn't called unsure, a coarser mesh of k-points may change the gradient by up to a quarter, or by 0.04 × 10²¹ V/m² where it is small."]}, "run_times": {"this_property": ["r²SCAN single point with electric field gradients, 2 runs (9 atoms): 19 s (1,092 k-points) and 32 s (2,448 k-points) on 16 vCPUs (AMD EPYC)."]}}